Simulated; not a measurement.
{"formula": "Sr5Pt2", "space_group": "C2/c", "property": "relaxed structure and formation energy", "method": {"name": "r²SCAN", "program": "our DFT code", "known_error": "On alloys and other crystals with few anions or none in our tests, it missed measured formation enthalpies by 0.05 eV per atom and volumes by 1.5% on average. Its competing phases and elements may have used any of our builds. Put on one zero, their energies agreed within 0.13 meV per atom in nine of ten, but about one magnetic run in fifty ended in another state."}, "notes": ["A learned potential took the relaxation's first steps, and DFT finished it. No distortion of lower symmetry was looked for, except any that an order of spins or orbitals brings, so the crystal may be unstable against one.", "The values with spin–orbit coupling rest on a further run, with no atom moved. All the others leave it out. In our tests on six compounds, our DFT code and VASP differed by 0.01 eV per atom on average in the coupling's effect on the formation energy.", "The hull is built from a list of measured and predicted phases of these elements, in the same method. Most of those were relaxed by a learned potential and then loosely by DFT, which in a few left the potential's cell as it was.", "In our tests the cohesive energies of 22 transition metals missed by 0.4 eV per atom on average, and a compound carries its elements' errors in proportion.", "The states at the Fermi level are averaged over about 0.1 eV.", "A label such as Sr1 counts that element's sites, in the structure's order.", "The formation energy is relative to fcc Sr (ferromagnetic in r²SCAN, unlike the real metal; the moments lower that metal by about 8 meV per Sr atom) and fcc Pt.", "Our list of phases has no other structure of this formula, so none was compared."], "structure": {"cell": {"a": 17.385, "b": 7.159, "c": 8.051, "beta": 97.03}, "sites": [["Sr", "4e", 0, 0.0647, 0.25], ["Sr", "8f", 0.091, 0.4039, 0.9131], ["Sr", "8f", 0.2143, 0.0766, 0.3234], ["Pt", "8f", 0.1118, 0.2134, 0.585]], "relaxed_in": "r²SCAN", "before_relaxation": {"source": "a calculated one from the Open Quantum Materials Database", "space_group": "C2/c", "cell": {"a": 17.349, "b": 7.096, "c": 8.007, "beta": 97.39}, "sites": [["Sr", "4e", 0, 0.072, 0.25], ["Sr", "8f", 0.0909, 0.396, 0.9163], ["Sr", "8f", 0.2159, 0.0812, 0.3183], ["Pt", "8f", 0.1113, 0.2112, 0.5819]]}}, "values": {"formation_energy_eV_per_atom": -0.63, "energy_above_hull_meV_per_atom": 7, "cohesive_energy_eV_per_atom": 3.54, "band_gap_eV": 0.0, "states_at_fermi_level_per_eV_per_atom": 0.55, "unenhanced_sommerfeld_coefficient_mJ_per_K2_per_mol_of_atoms": 1.29, "density_g_per_cm3": 5.53, "volume_Å3_per_atom": 35.52, "magnetic_order": "none", "formation_energy_with_spin_orbit_eV_per_atom": -0.595, "band_gap_with_spin_orbit_eV": 0.0, "states_at_fermi_level_with_spin_orbit_per_eV_per_atom": 0.56, "dimensions_of_bonding": 3, "is_polar": false, "nearest_neighbours_Å": {"Sr–Pt": 3.03}, "neighbours": {"Sr1": "4 Pt (2 at 3.18 and 2 at 3.30 Å) and 8 Sr at 3.70 to 4.13 Å", "Sr2": "3 Pt (1 at 3.03, 1 at 3.07 and 1 at 3.78 Å, the nearest two 141° apart) and 10 Sr at 3.86 to 4.26 Å", "Sr3": "3 Pt (1 at 3.08, 1 at 3.21 and 1 at 3.38 Å) and 9 Sr at 3.70 to 4.17 Å", "Pt": "8 Sr at 3.03 to 3.78 Å"}, "lowest_mixture_of_other_formulas": [{"formula": "Sr7Pt3", "space_group": "Pnma", "share_of_atoms": 0.714, "formation_energy_eV_per_atom": -0.664, "structure_is_from": "the Materials Project"}, {"formula": "Sr3Pt", "space_group": "P6_322", "share_of_atoms": 0.286, "formation_energy_eV_per_atom": -0.571, "structure_is_from": "OQMD"}], "energy_above_that_mixture_meV_per_atom": 7}, "notes_on_the_results": {"notes": ["The relaxed crystal is itself among the listed phases, one built by analogy with a form of Eu₅Pt₂.", "No moments survive from a start with parallel spins."]}, "run_times": {"relaxation_and_ground_state": ["The learned potential PET-MAD, first guess at the structure, which DFT may not use (14 atoms): 14 s on 4 vCPUs (AMD EPYC).", "Our DFT code, r²SCAN single point, 2 runs (14 atoms): 23 s (72 k-points, light settings) and 55 s (24 k-points, spin-polarised) on 4 vCPUs (AMD EPYC).", "Our DFT code, r²SCAN single point (14 atoms, 72 k-points, spin-polarised, light settings): 24 s on 16 vCPUs (AMD EPYC).", "Our DFT code, r²SCAN relaxation, 2 runs (14 atoms): 14 s (100 k-points, 5 steps) and 23 s (192 k-points, 3 steps) on 16 vCPUs (AMD EPYC).", "Our DFT code, r²SCAN single point with band energies (14 atoms, 100 k-points, bands at 157 k-points): 23 s on 16 vCPUs (AMD EPYC).", "Our DFT code, r²SCAN single point with density of states (14 atoms, 48 k-points, 384-point k-mesh for the density of states): 14 s on 16 vCPUs (AMD EPYC).", "Our DFT code, r²SCAN+SOC single point with density of states (14 atoms, 48 k-points, 384-point k-mesh for the density of states): 69 s on 16 vCPUs (AMD EPYC).", "Together these used 51 vCPU-minutes."]}}